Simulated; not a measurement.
{"formula": "Y2Pt6Sn", "space_group": "C2/m", "property": "relaxed structure and formation energy", "method": {"name": "r²SCAN", "program": "our DFT code", "known_error": "On alloys and other crystals with few anions or none in our tests, it missed measured formation enthalpies by 0.05 eV per atom and volumes by 1.5% on average. Its competing phases and elements may have used any of our builds. Put on one zero, their energies agreed within 0.13 meV per atom in nine of ten, but about one magnetic run in fifty ended in another state."}, "notes": ["A learned potential took the relaxation's first steps, and DFT finished it. No distortion of lower symmetry was looked for, except any that an order of spins or orbitals brings, so the crystal may be unstable against one.", "The values with spin–orbit coupling rest on a further run, with no atom moved. All the others leave it out. In our tests on six compounds, our DFT code and VASP differed by 0.01 eV per atom on average in the coupling's effect on the formation energy.", "The hull is built from a list of measured and predicted phases of these elements, in the same method. Most of those were relaxed by a learned potential and then loosely by DFT, which in a few left the potential's cell as it was.", "In our tests the cohesive energies of 22 transition metals missed by 0.4 eV per atom on average, and a compound carries its elements' errors in proportion.", "The states at the Fermi level are averaged over about 0.1 eV.", "A label such as Pt1 counts that element's sites, in the structure's order.", "The formation energy is relative to hcp Y (ferromagnetic in r²SCAN, unlike the real metal; the moments lower that metal by about 40 meV per Y atom), fcc Pt and grey Sn.", "Our list of phases has no other structure of this formula, so none was compared.", "r²SCAN puts grey tin, the reference for Sn, about 0.1 eV per atom too far below white tin, the metal (against the real difference in Mehl et al., arXiv:2010.07168). So a metal's formation energy can be about 0.1 eV too high for each Sn atom, as our fit to measured intermetallics also finds, with a wide scatter. That changes its energy above the hull only where elemental Sn is a competing phase."], "structure": {"cell": {"a": 9.7, "b": 5.649, "c": 6.394, "beta": 103.43}, "sites": [["Y", "4i", 0.356, 0, 0.1489], ["Pt", "4i", 0.1245, 0, 0.685], ["Pt", "8j", 0.1349, 0.2615, 0.3196], ["Sn", "2a", 0, 0, 0]], "relaxed_in": "r²SCAN", "before_relaxation": {"source": "a guess, made by putting other elements into a known structure and scaling its cell", "space_group": "C2/m", "cell": {"a": 9.873, "b": 5.741, "c": 6.332, "beta": 103.82}, "sites": [["Y", "4i", 0.3545, 0, 0.1415], ["Pt", "4i", 0.1242, 0, 0.6979], ["Pt", "8j", 0.1328, 0.2579, 0.3114], ["Sn", "2a", 0, 0, 0]]}}, "values": {"formation_energy_eV_per_atom": -0.96, "energy_above_hull_meV_per_atom": 53, "cohesive_energy_eV_per_atom": 6.02, "band_gap_eV": 0.0, "states_at_fermi_level_per_eV_per_atom": 0.4, "unenhanced_sommerfeld_coefficient_mJ_per_K2_per_mol_of_atoms": 0.94, "density_g_per_cm3": 14.3, "volume_Å3_per_atom": 18.93, "magnetic_order": "none", "formation_energy_with_spin_orbit_eV_per_atom": -0.923, "band_gap_with_spin_orbit_eV": 0.0, "states_at_fermi_level_with_spin_orbit_per_eV_per_atom": 0.4, "dimensions_of_bonding": 3, "is_polar": false, "nearest_neighbours_Å": {"Pt–Sn": 2.58, "Y–Pt": 2.99}, "neighbours": {"Y": "11 Pt at 2.99 to 3.64 Å, 3 Sn (1 at 3.36 and 2 at 3.38 Å) and 3 Y (1 at 3.73 and 2 at 3.74 Å)", "Pt1": "1 Sn at 2.58 Å, 7 Pt at 2.70 to 2.96 Å and 3 Y (2 at 3.01 and 1 at 3.28 Å)", "Pt2": "1 Sn at 2.61 Å, 6 Pt at 2.69 to 2.95 Å and 4 Y at 2.99 to 3.64 Å", "Sn": "6 Pt (2 at 2.58 and 4 at 2.61 Å) and 6 Y (2 at 3.36 and 4 at 3.38 Å) [icosahedron]"}, "lowest_mixture_of_other_formulas": [{"formula": "YPt3", "space_group": "Pm-3m", "share_of_atoms": 0.667, "formation_energy_eV_per_atom": -1.057, "structure_is_from": "the Materials Project"}, {"formula": "YPt2Sn", "space_group": "P6_3/mmc", "share_of_atoms": 0.222, "formation_energy_eV_per_atom": -1.083, "structure_is_from": "the Materials Project"}, {"formula": "PtSn", "space_group": "P6_3/mmc", "share_of_atoms": 0.111, "formation_energy_eV_per_atom": -0.607, "structure_is_from": "the Materials Project"}], "energy_above_that_mixture_meV_per_atom": 53}, "notes_on_the_results": {"notes": ["No lower state came from starting with parallel spins."]}, "run_times": {"relaxation_and_ground_state": ["The learned potential PET-MAD, first guess at the structure, which DFT may not use (9 atoms): 12 s on 4 vCPUs (Intel Xeon).", "Our DFT code, r²SCAN single point, 2 runs (9 atoms): 6 s (192 k-points, light settings) and 12 s (48 k-points, spin-polarised) on 4 vCPUs (AMD EPYC).", "Our DFT code, r²SCAN single point, 3 runs (9 atoms): from 9 s (192 k-points, spin-polarised, light settings) to 10 s (540 k-points) on 16 vCPUs (AMD EPYC), summing to 29 s.", "Our DFT code, r²SCAN relaxation (9 atoms, 245 k-points, 7 steps): 17 s on 16 vCPUs (AMD EPYC).", "Our DFT code, r²SCAN single point with band energies (9 atoms, 288 k-points, bands at 388 k-points): 13 s on 16 vCPUs (AMD EPYC).", "Our DFT code, r²SCAN single point with density of states (9 atoms, 100 k-points, 800-point k-mesh for the density of states): 12 s on 16 vCPUs (AMD EPYC).", "Our DFT code, r²SCAN+SOC single point with density of states (9 atoms, 100 k-points, 800-point k-mesh for the density of states): 31 s on 16 vCPUs (AMD EPYC).", "Together these used 29 vCPU-minutes."]}}